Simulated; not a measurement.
{"formula": "Ag2IrO4", "space_group": "C2/m", "property": "electric field gradients and quadrupole couplings", "method": {"name": "r²SCAN", "program": "dft", "known_error": "These runs use the DFT code's usual PAW data, as the ground state did."}, "notes": ["The gradients are for atoms at rest. Vzz is the tensor's principal value of largest size. A coupling is the size of eQVzz/h, for the isotope's tabulated quadrupole moment Q (Stone, IAEA, INDC(NDS)-0833, 2021). A site's number counts its element's sites in the structure's order.", "Spin–orbit coupling is left out, which can move the gradients at and beside Ir. In our tests it moved some heavy elements' by next to nothing, and Bi's in Bi₂Se₃ by over half.", "The gradients are those of the magnetic state, whose order, uneven filling of the orbitals or slight distortion can give a site a gradient or an asymmetry that the structure's symmetry forbids. Where it makes a site's atoms differ, the largest is given. An NQR line leaves out the hyperfine field of that order, which would split it.", "The gradient at Ir depends on how its open d shell is filled, which spin–orbit coupling, left out here, can change. In our tests on four salts of Fe with nearly degenerate d orbitals, the splittings were mostly 1.6 to 3 times too large.", "The remaining notes are on the crystal's structure and ground state.", "Without a U, r²SCAN can turn an insulating oxide or halide with moments into a metal.", "The magnetic orders were compared without spin–orbit coupling, which is strong on Ir, and can change which is lowest.", "r²SCAN can give a metal moments that are too large, or that the real one lacks, and can choose the wrong order."], "caution": "Some of these results are doubtful; see the notes after them.", "structure": {"cell": {"a": 12.238, "b": 3.099, "c": 5.064, "beta": 111.99}, "sites": [["Ag", "4i", 0.3052, 0, 0.3399], ["Ir", "2a", 0, 0, 0], ["O", "4i", 0.1463, 0, 0.9676], ["O", "4i", 0.4504, 0, 0.7359]], "relaxed_in": "r²SCAN", "starting_structure": "a calculated one from the Alexandria database"}, "values": {"sites": {"Ag": {"Vzz_1e21_V_per_m2": -9.69, "asymmetry": 0.29}, "Ir": {"Vzz_1e21_V_per_m2": -10.1, "asymmetry": 0.51, "Vzz_axis": "at 29° to its shortest bond (to O)", "isotope": "191Ir", "quadrupole_coupling_size_MHz": 198, "highest_NQR_line_MHz": 103}, "O1": {"Vzz_1e21_V_per_m2": -2.68, "asymmetry": 0.99, "isotope": "17O", "quadrupole_coupling_size_MHz": 1.66, "highest_NQR_line_MHz": 0.44}, "O2": {"Vzz_1e21_V_per_m2": -9.46, "asymmetry": 0.27, "isotope": "17O", "quadrupole_coupling_size_MHz": 5.86, "highest_NQR_line_MHz": 1.73}}}, "ground_state": {"method": "r²SCAN", "program": "dft", "energy_above_hull_meV_per_atom": 2, "magnetic_order": "ferromagnetic", "kind_of_order_is_decided_in_this_method": false}, "notes_on_the_results": {"notes": ["By Löwdin's projections in the DFT code, Ir's d orbitals hold 6.73 electrons, and dxy + dx²−y² − (dxz + dyz)/2 − dz² is +0.17, with z along the axis of Vzz. These counts move charge from anions to cations, so they compare only between sites with like neighbours, and to about 0.03 electron. A positive imbalance makes Vzz more positive, but uneven p orbitals, which aren't counted, often outweigh it.", "The gradient at Ir is less sure than the known error says.", "At Ag, O1 and O2, a coarser mesh of k-points may change the gradient by up to a quarter, or by 0.04 × 10²¹ V/m² where it is small.", "Where the asymmetry is near 1, Vzz's sign and axis say little.", "The remaining notes are on the crystal's structure and ground state.", "The magnetic order is undecided, since the lowest states are too close to rank with confidence."]}, "run_times": {"this_property": ["r²SCAN single point with electric field gradients (7 atoms, 5,040 k-points, spin-polarised): 82 s on 16 vCPUs (Intel Xeon).", "r²SCAN single point with electric field gradients on a coarser k-mesh as a check (7 atoms, 2,496 k-points, spin-polarised): 3.1 min on 16 vCPUs (Intel Xeon).", "r²SCAN single point (7 atoms, 1,280 k-points, spin-polarised): 47 s on 16 vCPUs (AMD EPYC).", "Together these used 85 vCPU-minutes."]}}